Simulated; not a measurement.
{"formula": "Hf4C3As", "space_group": "P6_3/mmc", "property": "relaxed structure and formation energy", "method": {"name": "r²SCAN", "program": "dft", "known_error": "On alloys and other crystals with few anions or none in our tests, it missed measured formation enthalpies by 0.05 eV per atom and volumes by 1.5% on average. Its competing phases and elements may have used any of our builds. Put on one zero, their energies agreed within 0.13 meV per atom in nine of ten, but about one magnetic run in fifty ended in another state."}, "notes": ["A learned potential took the relaxation's first steps, and DFT finished it. No distortion of lower symmetry was looked for, except any that an order of spins or orbitals brings, so the crystal may be unstable against one.", "The values with spin–orbit coupling rest on a further run, with no atom moved. All the others leave it out.", "The hull is built from a list of measured and predicted phases of these elements, in the same method. Most of those were relaxed by a learned potential and then loosely by DFT, which in a few left the potential's cell as it was.", "In our tests the cohesive energies of 22 transition metals missed by 0.4 eV per atom on average, and a compound carries its elements' errors in proportion.", "The states at the Fermi level are averaged over about 0.1 eV.", "A label such as Hf1 counts that element's sites, in the structure's order.", "Our list of phases has no other structure of this formula, so none was compared."], "values": {"formation_energy_eV_per_atom": -1.107, "energy_above_hull_meV_per_atom": 0, "cohesive_energy_eV_per_atom": 7.5, "band_gap_eV": 0.0, "states_at_fermi_level_per_eV_per_atom": 0.2, "unenhanced_sommerfeld_coefficient_mJ_per_K2_per_mol_of_atoms": 0.47, "density_g_per_cm3": 12.13, "volume_Å3_per_atom": 14.11, "magnetic_order": "none", "formation_energy_with_spin_orbit_eV_per_atom": -1.107, "band_gap_with_spin_orbit_eV": 0.0, "states_at_fermi_level_with_spin_orbit_per_eV_per_atom": 0.2, "dimensions_of_bonding": 3, "is_polar": false, "nearest_neighbours_Å": {"Hf–C": 2.26, "Hf–As": 2.72}, "neighbours": {"Hf1": "3 C at 2.26 Å, 3 As at 2.72 Å and 9 Hf (3 at 3.22 and 6 at 3.36 Å) [HfC₃As₃ octahedron, angles 76 to 96°]", "Hf2": "6 C (3 at 2.33 and 3 at 2.41 Å) and 12 Hf (6 at 3.22 and 6 at 3.36 Å) [HfC₆ octahedron]", "C1": "6 Hf at 2.33 Å", "C2": "6 Hf (3 at 2.26 and 3 at 2.41 Å)", "As": "6 Hf at 2.72 Å"}, "lowest_mixture_of_other_formulas": [{"formula": "Hf3C2As", "space_group": "P6_3/mmc", "share_of_atoms": 0.75, "formation_energy_eV_per_atom": -1.114, "structure_is_from": "OQMD"}, {"formula": "HfC", "space_group": "Fm-3m", "share_of_atoms": 0.25, "formation_energy_eV_per_atom": -1.086, "structure_is_from": "the Materials Project"}], "energy_above_that_mixture_meV_per_atom": -1}, "structure": {"cell": {"a": 3.364, "c": 23.045}, "sites": [["Hf", "4e", 0, 0, 0.1672], ["Hf", "4f", "1/3", "2/3", 0.0556], ["C", "2a", 0, 0, 0], ["C", "4f", "1/3", "2/3", 0.6173], ["As", "2c", "1/3", "2/3", 0.25]], "relaxed_in": "r²SCAN", "before_relaxation": {"source": "a calculated one from the Open Quantum Materials Database", "space_group": "P6_3/mmc", "cell": {"a": 3.361, "c": 23.202}, "sites": [["Hf", "4e", 0, 0, 0.1664], ["Hf", "4f", "1/3", "2/3", 0.0555], ["C", "2a", 0, 0, 0], ["C", "4f", "1/3", "2/3", 0.6168], ["As", "2c", "1/3", "2/3", 0.25]]}}, "notes_on_the_results": {"notes": ["Through its 3 C and 3 As, Hf1 shares a face with 1 Hf, edges with 9 Hf, and corners with 9 Hf (Hf–C/As–Hf 138 to 174°). Through its 6 C, Hf2 shares edges with 12 Hf, and corners with 6 Hf (Hf–C–Hf 174 to 180°).", "The formation energy is relative to hcp Hf, graphite and black As (not its usual form).", "The relaxed crystal is itself among the listed phases, one from OQMD.", "No lower state came from starting with parallel spins.", "Its electrons could fill whole bands, but these overlap the next by at least 1.85 eV."]}, "run_times": {"relaxation_and_ground_state": ["The learned potential PET-MAD, first guess at the structure, which DFT may not use (16 atoms): 15 s on 4 vCPUs (AMD EPYC).", "r²SCAN single point, 4 runs (16 atoms): from 9 s (49 k-points, spin-polarised) to 31 s (242 k-points, spin-polarised, light settings) on 4 vCPUs, summing to 72 s.", "r²SCAN single point (16 atoms, 675 k-points): 11 s on 16 vCPUs (AMD EPYC).", "r²SCAN relaxation, 2 runs (16 atoms): 10 s (242 k-points, 5 steps) and 14 s (675 k-points, 4 steps) on 16 vCPUs (AMD EPYC).", "r²SCAN single point with band energies (16 atoms, 288 k-points, bands at 106 k-points): 15 s on 16 vCPUs (AMD EPYC).", "r²SCAN single point with density of states (16 atoms, 162 k-points, 1,296-point k-mesh for the density of states): 13 s on 16 vCPUs (AMD EPYC).", "r²SCAN+SOC single point with density of states (16 atoms, 162 k-points, 1,296-point k-mesh for the density of states): 44 s on 16 vCPUs (AMD EPYC).", "Together these used 34 vCPU-minutes."]}}